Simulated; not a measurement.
{"formula": "Ga2NpF6", "space_group": "P-3m1", "property": "orbital make-up of the electronic states", "method": {"name": "r²SCAN+rVV10, with Löwdin's projections of the states", "program": "our DFT code", "known_error": "In our tests on 61 crystals, our DFT code and VASP agreed within 0.05 eV on a centre and 1 point on a share nine times in ten, but another choice of orbitals often changes a share by 10 to 60% of itself, and typically moves a centre by 0.1 eV, or by 0.3 for an early metal's d and 0.7 for a metal's p."}, "notes": ["Our DFT code projects the states on free atoms' orbitals, made orthogonal by Löwdin's method, and our own script averages over energy, so counts and shares are approximate.", "A shell's centre is the mean energy of the middle 80% of its filled states, over all its element's atoms, and its marks are the means around their 10% and 90% points. Its count includes its share of the bonds, so a formally empty shell has one too.", "What a shell has below the lowest energy that is counted, as in the 2s bands of N, O and F, is left out, so its count can be short.", "Energies are from the valence-band top, and states are counted down to −12 eV, or −17 for Ga 4s. A shell may have gaps between its marks, so its centre is a mean and needn't be a level. Weight in a distant band can pull a mark far out, and the centre too.", "In reality the 5f states of Np are much changed by spin–orbit coupling and by correlation, which are left out, so their figures are only a rough guide.", "The shares of the highest filled and the lowest empty state are means over any states that are degenerate with them. Those within 0.3 eV can differ, since a flatter band nearby can outweigh that state.", "The rest of the states lies in shells that aren't named, such as most elements' outer s, or in no orbital, as between the atoms. Most metals' empty p shells aren't projected on, so their neighbours' counts and shares take in part of that weight.", "The d shell of Np is wide enough to take in part of the neighbours' states, so its weight in the filled states can be too high.", "The remaining notes are on the crystal's structure and ground state.", "A partly filled 5f shell has several states in r²SCAN, and a calculation can end in one that is up to 0.1 eV per atom above the lowest, with another gap and another ranking of the magnetic orders.", "The ground state's moments on neptunium are the spins alone, without the orbital moments that spin–orbit coupling brings. The real moments on neptunium, and their order, may be quite different, or they may vanish.", "r²SCAN puts the filled 5f levels of neptunium too high and the empty ones too low, so the real gap may be much wider than r²SCAN's, as it was by 1.5 to 2 eV in our tests of three dioxides. Spin–orbit coupling, which is left out, splits the 5f bands of neptunium, and may change the band gap markedly.", "r²SCAN+rVV10 can choose the wrong magnetic order, or give one to a crystal that really has none."], "values": {"filled_shells": {"Ga 4s": {"electrons_per_atom": 1.6, "centre_eV": -2.57, "lower_mark_eV": -7.8, "upper_mark_eV": -0.5}, "Ga 4p": {"electrons_per_atom": 0.7, "centre_eV": -3.68, "lower_mark_eV": -7.0, "upper_mark_eV": -0.7}, "Np 6d": {"electrons_per_atom": 1.1, "centre_eV": -6.0, "lower_mark_eV": -7.3, "upper_mark_eV": -4.2}, "Np 5f": {"electrons_per_atom": 3.7, "centre_eV": -1.66, "lower_mark_eV": -5.5, "upper_mark_eV": -1.0}, "F 2p": {"electrons_per_atom": 5.4, "centre_eV": -5.46, "lower_mark_eV": -7.0, "upper_mark_eV": -4.6}}, "shares_within_0.3_eV_of_the_valence_band_top_percent": {"Ga 4s": 69, "Ga 4p": 15, "F 2p": 8, "Np 5f": 6, "the rest": 1}, "shares_within_0.3_eV_of_the_conduction_band_bottom_percent": {"Np 5f": 92, "F 2p": 5, "Ga 4p": 1, "the rest": 1}, "shares_of_the_highest_filled_state_percent": {"Ga 4s": 76, "Ga 4p": 14, "F 2p": 8, "the rest": 1}, "shares_of_the_lowest_empty_state_percent": {"Np 5f": 100}}, "structure": {"cell": {"a": 5.827, "c": 6.071}, "sites": [["Ga", "2d", "1/3", "2/3", 0.4324], ["Np", "1a", 0, 0, 0], ["F", "6i", 0.1744, 0.8256, 0.2101]], "relaxed_in": "r²SCAN+rVV10", "starting_structure": "a calculated one from the Alexandria database"}, "ground_state": {"method": "r²SCAN+rVV10", "program": "our DFT code", "energy_above_hull_meV_per_atom": 288, "magnetic_order": "antiferromagnetic"}, "run_times": {"this_property": ["Our DFT code, r²SCAN+rVV10 single point with density of states (18 atoms, 75 k-points, 605-point k-mesh for the density of states, spin-polarised): 34 s on 16 vCPUs (AMD EPYC)."]}}